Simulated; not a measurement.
{"formula": "HfCrAl", "space_group": "Imma", "property": "magnetocrystalline anisotropy and orbital moments", "method": {"name": "r²SCAN with spin–orbit coupling, in the projected form, by second variation, summed by tetrahedra, without the spins' canting", "program": "dft", "known_error": "On 20 ferromagnetic metals in our tests, given their measured structures and orders, it had the measured easy direction for 16 and the anisotropy constant within a factor of two for 10, but another order can reverse its sign. r²SCAN has no unique form for spins that can tilt. On 60 random magnets with small cells, in the DFT code but with smearing, older PAW data and coarser k-meshes, the spin–orbit part in its multicollinear form, which we trust less, differed from the projected form's by a median of 21%, and had the other sign for 6."}, "notes": ["With so heavy an element, second variation can be a third off a self-consistent result.", "The anisotropy is for 0 K, and includes the dipolar energy. We haven't tested the orbital moments against measurements.", "The remaining notes are on the crystal's structure and ground state.", "r²SCAN puts the magnetic metals Cr, Fe and Co too low in energy beside many of their compounds, so one that has been made can seem unstable, most of all where that element is among its competing phases.", "r²SCAN can give a metal moments that are too large, or that the real one lacks, and can choose the wrong order.", "r²SCAN's large moments on Cr made several metals' volumes over 5% too large in our tests."], "caution": "The crystal's structure or ground state is in some doubt; see the notes after the results.", "values": {"anisotropy_constant_MJ_per_m3": 1.11, "anisotropy_energy_meV_per_magnetic_atom": 0.35, "easy_axis": "[0 1 0.02]", "hard_axis": "a", "direction_is_clear_of_the_k_point_error": true, "orbital_moments_μB": {"spins along [0 1 0.02]": {"Cr": -0.054}, "spins along [0 −0.03 1]": {"Cr": -0.054}}}, "structure": {"cell": {"a": 5.187, "b": 5.304, "c": 7.4}, "sites": [["Hf", "4e", 0, 0.25, 0.6215], ["Cr", "4c", 0.25, 0.25, 0.25], ["Al", "4a", 0, 0, 0]], "relaxed_in": "r²SCAN", "starting_structure": "a calculated one from the Alexandria database"}, "ground_state": {"method": "r²SCAN", "program": "dft", "energy_above_hull_meV_per_atom": 47, "magnetic_order": "antiferromagnetic"}, "notes_on_the_results": {"notes": ["In the calculated order, spins are opposed in all of the Cr–Cr pairs at 2.59 Å. The real crystal's pattern can be another.", "Spin–orbit coupling is added to the collinear state by second variation. In r²SCAN the spin moments within atomic spheres are Cr ±2.81 μB.", "The easiest direction is [0 1 0.02]. Spins along [0 −0.03 1] cost 0.353 meV per magnetic atom more, and along a, the hardest, 1.194. The barrier between the first two is K = 1.11 MJ/m³, to within about 0.08 from the k-points and how they are summed. The order has less symmetry than the crystal, and this is for the domain whose spins are reversed by the shortest step along [1 1 −1] and kept by that along [111].", "In meV per magnetic atom, the energy along [0 −0.03 1] less that along [0 1 0.02] is made of +0.310 from spin–orbit coupling in second variation with smearing, +0.048 from removing the smearing and −0.005 from the dipolar fields between the atoms (without a sample's shape). Half the change in each element's spin–orbit energy is Hf +0.227, Cr +0.106, Al −0.013. That splits what two elements cause together equally between them, and would add up to the first part if second order were exact.", "Orbital moments are means over a site's atoms, projected on orthogonalised (Löwdin) atomic orbitals, in second variation, and positive where parallel to the atom's spin.", "The dipolar part is summed over the spin density of the run without spin–orbit coupling. It leaves out each atom's field on itself, taking an atom to be all the points that lie nearest to it. With touching spheres as the atoms, it would be −0.006 meV per magnetic atom, in place of −0.005.", "In its projected form, r²SCAN sees the spin density only along the direction that is being tested, so a tilt of the spins away from that direction has no exchange field. Symmetry lets the spins cant when they lie along some of these directions. The projected form leaves out the energy of that canting, which can exceed the whole anisotropy, and reverse its sign.", "The finest k-mesh has 5,292 points. The directions' energies are summed on it by tetrahedra, which have no smearing but converge more slowly with the k-mesh. The density, the spin and orbital moments and the elements' shares have a Gaussian smearing of 0.1 eV. The PAW data and the cutoff, of 528 eV, are the defaults of the DFT code.", "The remaining notes are on the crystal's structure and ground state.", "In its magnetic order, a distortion strains the crystal by up to 0.6% and shifts atoms by up to 0.01 Å, which is averaged out in the structure that is given."]}, "run_times": {"this_property": ["r²SCAN single point (12 atoms, 196 k-points, spin-polarised): 60 s on 8 vCPUs (Intel Xeon).", "NumPy and SciPy, dipolar sum over the spin density: 10 s on 8 vCPUs (Intel Xeon).", "r²SCAN single point with force-theorem magnetic anisotropy, continued from the converged state, 2 runs (12 atoms, 196 k-points, spin-polarised): 13 min (1,568-point k-mesh for the non-self-consistent bands) and 25 min (5,292-point k-mesh for the non-self-consistent bands) on 8 vCPUs (Intel Xeon).", "Together these used 5.2 vCPU-hours."]}}